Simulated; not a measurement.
{"title": "Selective deposition: H₂ [hydrogen] on what MoOCl₄ [tetrachlorooxomolybdenum] leaves on amorphous TiO₂ with 4.1 OH per nm²", "notation": "A star marks what is bound to the surface. Where an atom is called the face's, it may be the fragment's.", "series": [{"series": "Selective deposition: H₂ [hydrogen] on what MoOCl₄ [tetrachlorooxomolybdenum] leaves on each surface", "what_changes": "the surface"}, {"series": "Selective deposition: H₂ [hydrogen] on what each precursor leaves on amorphous TiO₂ with 4.1 OH per nm²", "what_changes": "the precursor"}, {"series": "Selective deposition: each co-reactant on what MoOCl₄ [tetrachlorooxomolybdenum] leaves on amorphous TiO₂ with 4.1 OH per nm²", "what_changes": "the co-reactant"}], "method": {"slab": "The slab is a free film of fixed area, which a learned potential quenched from the melt and r²SCAN+rVV10 relaxed. Its lower part is held, and its back is bare. r²SCAN+rVV10 chose the places of three split water molecules on top, and found none of the potential's annealed forms lower. It carries the product of the fastest first reaction that was found, O–H* + MoOCl₄ → O–MoOCl₃* + HCl. For this record DFT relaxed all but the 47 held atoms of the slab's 121 (MoTi₃₆H₅O₇₆Cl₃), in a periodic cell of 13.00 by 13.00 Å at 120° (1.46 nm²) that is 30 Å high.", "dft": "Plane-wave PAW DFT, with a cutoff of 540 eV (around which the plane waves fade out), the Γ point alone, Gaussian smearing of 0.01 eV and a dipole correction. Each gas is one molecule in a box, at the same cutoff. Structures were converged on r²SCAN+rVV10's own forces, to 0.03 eV/Å unless a doubt says otherwise, by our optimiser, in which a learned potential only chooses the next point. Each energy is then a single point with a search for lower electronic states, magnetic ones included. The values in HSE06-D3(BJ), optB88-vdW, rev-vdW-DF2 and ωB97M-V are such single points on r²SCAN+rVV10's structures, and not those methods' own minima or saddles.", "search_for_poses": "The bound state is the lowest unreacted one that the searches for reactions met, so only places near the reacting sites were tried.", "search_for_reactions": "The sorts of reaction were chosen by rule, from the molecule's groups and the face's sites. Each was searched with the potential PET-MAD (PET-MAD-S 1.6, learned from r²SCAN without spin), with D3(BJ) added, from many docked starts at a few sites of each kind, by climbing from half-made bonds and by driving them. A second search with a learned potential proposed further paths. DFT followed the likeliest paths of the likeliest sorts, going by their tops and by how firmly their products are held. A product is its own path's, and a lower one may lie at another site. A saddle has a negative curvature in DFT, and was followed down on both sides. No barrier was searched for between the gas, the bound state and a path's own start. A lower path, or another reaction altogether, may exist.", "warnings": "The optimiser's points go through the program's interface for dynamics, which can warn of a trajectory's energy whenever the search jumps to an unrelated structure. A real change of electronic state at a given structure shows against its single point, and is then listed as a doubt.", "states": "All of these are r²SCAN+rVV10's, unless a key names another method. An atom's number is its place in the cell, and a bonded neighbour is any atom within about 1.3 times the sum of the covalent radii, which at a saddle can be a mere contact. Energies count from the surface before the step, with any arriving gas far away. An imaginary wavenumber is from DFT's curvature along a direction that the optimiser's model gave, so its size is a lower limit. A slab's gap and edges are those of the whole thin slab at its k-points, surface states and underside included, so they aren't the material's own. Where a molecule has no bound empty level, its LUMO is a state of its box. The dipole is the whole cell's, and is positive where its positive end is on top. Positions are those of the molecule and the atoms that hold it, with the vacuum along +z."}, "known_errors": ["This method's transition states missed our check against measurements: r²SCAN+rVV10 put 18 of 19, mostly of small molecules on silicon and metals, lower against the gas than experiments do, and was off by 0.38 eV on average (76% of their mean size, or 3.7 decades in a rate at 250 °C), and rev-vdW-DF2 by 0.30 eV (59%). A second check judged r²SCAN+rVV10's mean errors by pass marks that we fixed beforehand. Its measurements are mostly of small molecules, and its desorptions mostly of weakly bound ones, near 200 K. The 55 free-energy barriers to desorption from metals were 22% off, mostly too high, which passes, but is no better than guessing one value for all (rev-vdW-DF2 was 30% off, mostly too low, and misses). Without Au and Ag r²SCAN+rVV10's error is 32%, which would miss. The 31 on bare oxides and graphite were 18% off, which passes (rev-vdW-DF2 was 29% off, and misses). The 20 prefactors of desorption were 1.5 decades off, mostly too high, which only just passes, but is no better than guessing one value for all. The 16 free-energy barriers to a first reaction on metals were 26% off, mostly too low, which misses (rev-vdW-DF2 was 26% off, mostly too low, and misses). The 14 free-energy barriers to a layer's decomposition on metals were 51% off, mostly too high, which misses, and is no better than guessing one value for all (rev-vdW-DF2 was 50% off, and misses). The worst was four times too high, in a perfect layer that left its fragments no free site, and 3 more layers gave no value. The 10 chances that a precursor reacts at a collision were 4.2 decades off, too high in 8, which misses, and is no better than guessing one value for all (rev-vdW-DF2 was 4.0 decades off, too high in 8, and misses). About half of those references are our estimates from the dose that saturates a face, whereas the calculation is for its best site. The 12 chances that H₂ or CH₄ reacts at a collision with a metal were 1.6 decades off, too high in 12, which passes (rev-vdW-DF2 was 1.0 decades off, too high in 10, and passes). The 43 full layers' densities were 27% off, which misses. On metals the outcome was right for 42 of 43 molecules that react on heating, and 18 of 27 that leave whole, which misses. Another 5 of its slowest cases hadn't ended. No rate was checked for a precursor of Mo, Ru or Hf, on a native oxide, or for any precursor on a layer.", "In r²SCAN+rVV10, 39 bound states moved by 0.02 eV on average (1% of the binding), and by 0.2 eV at most. The tops of 34 fastest reactions moved by 0.11 eV (11% of the barrier): four were lower by 0.1 to 0.5 eV, and three were higher, the worst by 0.8 and 1.2 eV. Once a slower reaction's top fell by 0.5 eV, which made it the fastest. Both searches share their potentials and their rules for sites, so they can miss the same path.", "Outside the rates, energies are electronic ones, extrapolated to no smearing, with no zero-point, thermal or entropy terms and no spin–orbit coupling. They hold for this slab and coverage, and the slab's size wasn't varied for this case.", "The face is one ideal slab, without steps, defects or impurities other than any that its description names, and it carries one such molecule in each cell.", "These are calculated steps on ideal slabs, and no forecast of whether or where a film grows, even where the methods agree. A rule that we built on such steps called 22 of 50 published cases of selective deposition rightly (44%), where always saying “no selectivity” gets 25."], "binding": {"value": {"quantity": "adsorption energy, which is negative where it binds. With its sign turned it's the barrier to desorption, if none lies in the way of adsorption", "eV": {"r²SCAN+rVV10": -0.07, "HSE06-D3(BJ)": -0.08, "optB88-vdW": -0.08, "rev-vdW-DF2": -0.06, "ωB97M-V": -0.08}, "agreement": "The slab's 5 methods with dispersion agree on the sign, and span 0.02 eV, about a value near zero."}, "held_by": "no bond or hydrogen bond, going by distances", "shortest_distances_Å": {"its H to the face's Ti": 3.31}, "states": {"the surface alone": {"bonded_neighbours_Å": {"O38": "Ti67 1.79, Ti28 1.83", "Ti67": "O38 1.79, O109 1.79, O74 1.84, O24 1.86"}, "bader_charges_e": {"O38": -1.11, "Ti67": 2.29}, "gap_eV": {"r²SCAN+rVV10": 2.32, "HSE06-D3(BJ)": 3.25}, "band_edges_from_the_vacuum_eV": {"r²SCAN+rVV10": {"highest_filled": -7.94, "lowest_empty": -5.61}, "HSE06-D3(BJ)": {"highest_filled": -8.6, "lowest_empty": -5.34}}, "dipole_e_Å": 0.15}, "the free molecule": {"bonded_neighbours_Å": {"H122": "H123 0.74", "H123": "H122 0.74"}, "bader_charges_e": {"H122": 0.0, "H123": 0.0}, "homo_lumo_gap_eV": {"r²SCAN+rVV10": 10.91, "HSE06-D3(BJ)": 11.49}}, "the bound molecule": {"bonded_neighbours_Å": {"O38": "Ti67 1.79, Ti28 1.83", "Ti67": "O38 1.79, O109 1.79, O74 1.84, O24 1.86", "H122": "H123 0.74", "H123": "H122 0.74"}, "bader_charges_e": {"O38": -1.11, "Ti67": 2.29, "H122": -0.01, "H123": 0.01, "sum over the atoms from the gas": 0.0}, "gap_eV": {"r²SCAN+rVV10": 2.32, "HSE06-D3(BJ)": 3.25}, "dipole_e_Å": 0.17}}, "vibrations": {"method": "r²SCAN+rVV10, harmonic, with imaginary wavenumbers written as negative", "moving_atoms": "H2", "zero_point_energy_less_the_reactants_eV": 0.05, "wavenumbers_per_cm": [4382, 315, 232, 179, 96, 35]}, "positions_Å": "O24 6.72 8.13 15.69; Ti28 2.67 10.09 15.70; O38 3.95 8.98 16.38; Ti67 5.01 7.55 16.13; O74 4.38 6.69 14.63; O109 4.97 6.56 17.62; H122 6.18 10.03 18.66; H123 5.49 9.89 18.43"}, "reactions": [{"sort": "transfer of its hydrogen to the fragment's Cl", "equation": "MoOCl₃* + H₂ → MoHOCl₂* + HCl", "reacting_bonds": {"where_the_path's_search_began": "at the grafted Mo, with the molecule's hydrogen going straight to the Cl", "bonds_to_form": ["H123–Cl120", "Mo117–H122"], "bonds_to_break": ["H122–H123"], "bonds_free_to_break_or_stay": ["Ti100–Cl120", "Mo117–Cl120"]}, "outcome": "One saddle was found on the path. The product has a lower form, which DFT relaxed from another start, and the way to it wasn't calculated.", "doubts": ["Where a top has no imaginary vibration, its softest one is taken as the reaction's.", "Some of these results are doubtful; see the notes after them."], "values": [{"quantity": "barrier, from the bound molecule to the highest saddle", "eV": {"r²SCAN+rVV10": 0.75, "HSE06-D3(BJ)": 0.7, "optB88-vdW": 0.78, "rev-vdW-DF2": 0.75, "ωB97M-V": 0.93}, "agreement": "The slab's 5 methods with dispersion span 0.23 eV, or 31% of r²SCAN+rVV10's value."}, {"quantity": "energy of the highest saddle, from the reactants apart", "eV": {"r²SCAN+rVV10": 0.68, "HSE06-D3(BJ)": 0.62, "optB88-vdW": 0.7, "rev-vdW-DF2": 0.69, "ωB97M-V": 0.86}, "agreement": "The slab's 5 methods with dispersion agree on the sign, and span 0.24 eV, or 35% of r²SCAN+rVV10's value."}, {"quantity": "reaction energy with all the products on the surface, from the reactants apart", "eV": {"r²SCAN+rVV10": 0.64, "HSE06-D3(BJ)": 0.44, "optB88-vdW": 0.63, "rev-vdW-DF2": 0.64, "ωB97M-V": 0.43}, "agreement": "The slab's 5 methods with dispersion agree on the sign, and span 0.21 eV, or 33% of r²SCAN+rVV10's value."}, {"quantity": "reaction energy with the by-product in the gas, from the reactants apart", "eV": {"r²SCAN+rVV10": 1.02, "HSE06-D3(BJ)": 0.84, "optB88-vdW": 1.02, "rev-vdW-DF2": 0.95, "ωB97M-V": 0.81}, "agreement": "The slab's 5 methods with dispersion agree on the sign, and span 0.21 eV, or 21% of r²SCAN+rVV10's value."}, {"quantity": "the same, with the product in its settled form", "eV": {"r²SCAN+rVV10": 0.84, "HSE06-D3(BJ)": 0.41, "optB88-vdW": 0.73, "rev-vdW-DF2": 0.72, "ωB97M-V": 0.48}, "agreement": "The slab's 5 methods with dispersion agree on the sign, and span 0.43 eV, or 51% of r²SCAN+rVV10's value."}, {"quantity": "desorption energy of the by-product, which includes the surface's relaxation afterwards, with no barrier searched for", "eV": {"r²SCAN+rVV10": 0.38, "HSE06-D3(BJ)": 0.4, "optB88-vdW": 0.39, "rev-vdW-DF2": 0.31, "ωB97M-V": 0.37}, "agreement": "The slab's 5 methods with dispersion agree on the sign, and span 0.09 eV, or 24% of r²SCAN+rVV10's value."}], "states": [{"state": "the path's start", "is": "a minimum", "energy_eV": -0.05, "lengths_Å": {"H123–Cl120": 3.85, "Mo117–H122": 3.86, "H122–H123": 0.74, "Ti100–Cl120": 2.66, "Mo117–Cl120": 2.5}, "bonded_neighbours_Å": {"Ti100": "O11 1.78, O89 1.86, O71 1.90, O115 2.02, O50 2.04, Cl120 2.66", "Mo117": "O118 1.69, O115 1.76, Cl119 2.27, Cl121 2.28, Cl120 2.50", "Cl120": "Mo117 2.50, Ti100 2.66", "H122": "H123 0.74", "H123": "H122 0.74"}, "bader_charges_e": {"Ti100": 2.34, "Mo117": 2.52, "Cl120": -0.58, "H122": -0.02, "H123": 0.02, "sum over the atoms from the gas": 0.0}, "gap_eV": {"r²SCAN+rVV10": 2.32, "HSE06-D3(BJ)": 3.25}, "dipole_e_Å": 0.15}, {"state": "the saddle", "is": "a saddle", "energy_eV": 0.68, "lengths_Å": {"H123–Cl120": 1.54, "Mo117–H122": 1.84, "H122–H123": 0.99, "Ti100–Cl120": 2.67, "Mo117–Cl120": 3.8}, "angles_deg": {"H122–H123–Cl120": 176, "Ti100–Cl120–H123": 86, "Mo117–Cl120–H123": 25, "H123–H122–Mo117": 120, "Cl120–Mo117–H122": 35}, "imaginary_wavenumber_per_cm": 54, "bonded_neighbours_Å": {"Ti100": "O11 1.79, O89 1.86, O71 1.90, O50 2.03, O115 2.04, Cl120 2.67", "Mo117": "O118 1.69, O115 1.75, H122 1.84, Cl119 2.28, Cl121 2.29", "Cl120": "H123 1.54, Ti100 2.67", "H122": "H123 0.99, Mo117 1.84", "H123": "H122 0.99, Cl120 1.54"}, "bader_charges_e": {"Ti100": 2.34, "Mo117": 2.46, "Cl120": -0.5, "H122": -0.29, "H123": 0.32}, "gap_eV": {"r²SCAN+rVV10": 2.31, "HSE06-D3(BJ)": 3.12}, "dipole_e_Å": 0.15}, {"state": "the path's end", "is": "a minimum", "energy_eV": 0.64, "lengths_Å": {"H123–Cl120": 1.29, "Mo117–H122": 1.7, "H122–H123": 2.03, "Ti100–Cl120": 3.01, "Mo117–Cl120": 4.05}, "bonded_neighbours_Å": {"Ti100": "O11 1.76, O89 1.87, O71 1.90, O115 1.94, O50 2.07", "Mo117": "O118 1.69, O115 1.80, H122 1.70, Cl119 2.29, Cl121 2.31", "Cl120": "H123 1.29", "H122": "Mo117 1.70", "H123": "Cl120 1.29"}, "bader_charges_e": {"Ti100": 2.33, "Mo117": 2.4, "Cl120": -0.31, "H122": -0.26, "H123": 0.32}, "gap_eV": {"r²SCAN+rVV10": 2.52, "HSE06-D3(BJ)": 3.44}, "dipole_e_Å": 0.08}, {"state": "the surface after the step", "is": "a minimum", "lengths_Å": {"Mo117–H122": 1.68}, "bonded_neighbours_Å": {"Ti100": "O11 1.76, O89 1.87, O71 1.88, O115 1.92, O50 2.10", "Mo117": "H122 1.68, O118 1.70, O115 1.81, Cl119 2.29, Cl121 2.30", "H122": "Mo117 1.68"}, "bader_charges_e": {"Ti100": 2.32, "Mo117": 2.38, "H122": -0.21}, "gap_eV": {"r²SCAN+rVV10": 2.5, "HSE06-D3(BJ)": 3.43}, "band_edges_from_the_vacuum_eV": {"r²SCAN+rVV10": {"highest_filled": -7.77, "lowest_empty": -5.27}, "HSE06-D3(BJ)": {"highest_filled": -8.38, "lowest_empty": -4.95}}, "dipole_e_Å": -0.03}, {"state": "the leaving gas", "is": "a molecule of HCl", "lengths_Å": {"H123–Cl120": 1.28}, "bonded_neighbours_Å": {"Cl120": "H123 1.28", "H123": "Cl120 1.28"}, "bader_charges_e": {"Cl120": -0.29, "H123": 0.29}, "homo_lumo_gap_eV": {"r²SCAN+rVV10": 7.77, "HSE06-D3(BJ)": 8.29}}, {"state": "the settled product", "bonded_neighbours_Å": {"Ti100": "O11 1.76, O89 1.84, O71 1.88, O115 1.93, O50 2.12", "Mo117": "O118 1.66, O115 1.80, H122 1.69, Cl119 2.32, Cl121 2.37", "H122": "Mo117 1.69"}, "bader_charges_e": {"Ti100": 2.33, "Mo117": 2.38, "H122": -0.23}, "gap_eV": {"r²SCAN+rVV10": 2.54, "HSE06-D3(BJ)": 3.5}, "dipole_e_Å": -0.07}], "positions_Å": {"the saddle": "O11 -1.12 9.08 13.98; O50 0.45 6.85 13.79; O71 -1.74 6.90 15.55; O89 1.34 8.99 15.27; Ti100 -0.29 8.09 15.22; O115 -0.80 9.06 16.94; Mo117 0.04 9.75 18.32; O118 1.66 9.92 17.91; Cl119 -0.87 11.85 18.36; Cl120 1.00 6.40 16.82; Cl121 -0.39 9.45 20.55; H122 0.36 7.98 18.68; H123 0.65 7.36 17.97", "the surface after the step": "O11 -1.18 9.12 13.93; O50 0.46 6.86 13.83; O71 -1.62 6.85 15.55; O89 1.40 8.81 15.30; Ti100 -0.37 8.22 15.20; O115 -0.81 9.22 16.77; Mo117 -0.03 10.01 18.19; O118 1.60 9.84 17.77; Cl119 -1.11 12.02 17.93; Cl121 0.13 10.32 20.47; H122 -0.54 8.57 18.89"}, "notes_on_the_results": {"doubts": ["Its top has no imaginary vibration among the atoms that were moved, so it's very flat, or needs more of the face to move."]}}, {"sort": "transfer of its hydrogen to the fragment's O", "equation": "MoOCl₃* + H₂ → MoHCl₃(OH)*", "reacting_bonds": {"where_the_path's_search_began": "at the grafted Mo, with the molecule's hydrogen going straight to the O", "bonds_to_form": ["H123–O118", "Mo117–H122"], "bonds_to_break": ["H122–H123"]}, "outcome": "One saddle was found on the path.", "values": [{"quantity": "barrier, from the bound molecule to the highest saddle", "eV": {"r²SCAN+rVV10": 1.72, "HSE06-D3(BJ)": 1.84, "optB88-vdW": 1.79, "rev-vdW-DF2": 1.71, "ωB97M-V": 1.95}, "agreement": "The slab's 5 methods with dispersion span 0.24 eV, or 14% of r²SCAN+rVV10's value."}, {"quantity": "energy of the highest saddle, from the reactants apart", "eV": {"r²SCAN+rVV10": 1.65, "HSE06-D3(BJ)": 1.76, "optB88-vdW": 1.71, "rev-vdW-DF2": 1.65, "ωB97M-V": 1.88}, "agreement": "The slab's 5 methods with dispersion agree on the sign, and span 0.23 eV, or 14% of r²SCAN+rVV10's value."}, {"quantity": "reaction energy with all the products on the surface, from the reactants apart", "eV": {"r²SCAN+rVV10": 0.58, "HSE06-D3(BJ)": 0.48, "optB88-vdW": 0.67, "rev-vdW-DF2": 0.65, "ωB97M-V": 0.53}, "agreement": "The slab's 5 methods with dispersion agree on the sign, and span 0.19 eV, or 33% of r²SCAN+rVV10's value."}], "notes": ["HSE06-D3(BJ)'s values are less sure, since the program warned of the path's end (dispersion reference change)."], "states": [{"state": "the saddle", "is": "a saddle", "energy_eV": 1.65, "lengths_Å": {"H123–O118": 1.24, "Mo117–H122": 1.87, "H122–H123": 1.05}, "angles_deg": {"H122–H123–O118": 140, "H123–H122–Mo117": 76}, "imaginary_wavenumber_per_cm": 1631, "bonded_neighbours_Å": {"Mo117": "O115 1.74, O118 1.84, H122 1.87, H123 1.91, Cl119 2.25, Cl121 2.29, Cl120 2.57", "O118": "H123 1.24, Mo117 1.84, Ti28 2.26", "H122": "Mo117 1.87", "H123": "O118 1.24, Mo117 1.91"}, "bader_charges_e": {"Mo117": 2.47, "O118": -0.95, "H122": -0.29, "H123": 0.43, "sum over the atoms from the gas": 0.14}, "gap_eV": {"r²SCAN+rVV10": 2.09, "HSE06-D3(BJ)": 3.03}, "dipole_e_Å": 0.3}, {"state": "the path's end", "is": "a minimum", "energy_eV": 0.58, "lengths_Å": {"H123–O118": 0.97, "Mo117–H122": 1.67, "H122–H123": 2.19}, "bonded_neighbours_Å": {"Mo117": "H122 1.67, O115 1.77, O118 1.91, Cl119 2.25, Cl121 2.25, Cl120 2.63", "O118": "H123 0.97, Mo117 1.91, Ti28 2.36", "H122": "Mo117 1.67", "H123": "O118 0.97"}, "bader_charges_e": {"Mo117": 2.36, "O118": -1.09, "H122": -0.19, "H123": 0.63, "sum over the atoms from the gas": 0.44}, "gap_eV": {"r²SCAN+rVV10": 1.97, "HSE06-D3(BJ)": 2.93}, "dipole_e_Å": 0.43}]}], "rates": {"about": "Rates are by transition-state theory, from each named method's energies on r²SCAN+rVV10's structures, with a value for each temperature. The spread is the range of the methods' logarithms. rev-vdW-DF2 and optB88-vdW are close kin, so their agreement shows little. Gases are ideal, with their translation, rigid rotation, symmetry number and spin. Calculated vibrations are r²SCAN+rVV10's harmonic ones, of the whole molecule and of the surface's light atoms that it engages. A small imaginary one counts as real, and any under 50 cm⁻¹ is raised to that. Estimated vibrations come from a rule of ours, which turns a gas's rigid motions into soft vibrations and is fitted to calculated ones, so their prefactors are only typical ones. On 919 calculated states, most of them outside that fit, it misses the free energy's thermal part by 12% on average (about 13-fold in a rate at 280 °C), and by far more with bulky ligands, so it's shifted to match a like calculated state where there is one. Where H₂ meets a precursor's fragment, the estimate for a top or an added product is instead the median of the like calculated ones, which misses those by 7% on average. Every site is taken to cover 0.2 nm², to match the calculated one, to ignore its neighbours and to trap each molecule that strikes it while it's empty. Desorption follows from that by detailed balance. “At once” marks a constant over kT/h, about 10¹³ s⁻¹, where this theory fails and no spread is given. A reaction's rate is how fast an unreacted site is converted for good, if that were its only reaction. A product can fall back until its by-product leaves, or until a further step uses it up, which is assumed to take a second. Only the time that a site spends unreacted is counted, so a rate can exceed that step's. The rate includes the wait for a molecule, so it can't exceed the collisions, and methods that all reach that limit may still differ on the barrier. Tunnelling, other conformers and a weakly bound molecule's free gliding are left out, so the spread isn't the whole error. These are single steps on an ideal face, and not rates of growth.", "celsius": [150, 250, 350, 450], "gas_pressure_Pa": 10, "log10_collisions_with_a_site_per_second": [5.3, 5.2, 5.2, 5.1], "the_whole_molecule": {"vibrations": "calculated", "entropy_of_adsorption_J_per_mol_K_at_250_C_and_1_bar": -66, "desorption": {"log10_prefactor_per_second_at_250_C": 12.5, "log10_rate_constant_per_second": {"r²SCAN+rVV10": [12.7, 12.7, 12.6, 12.6], "rev-vdW-DF2": [12.8, 12.8, 12.7, 12.6], "optB88-vdW": [12.6, 12.6, 12.5, 12.5], "HSE06-D3(BJ)": [12.5, 12.5, 12.5, 12.5], "ωB97M-V": [12.6, 12.6, 12.6, 12.5], "spread": [0.3, 0.3, 0.2, 0.1]}}, "log10_share_of_sites_taken_if_it_did_not_react": {"r²SCAN+rVV10": [-7.5, -7.5, -7.5, -7.4], "rev-vdW-DF2": [-7.6, -7.6, -7.5, -7.5], "optB88-vdW": [-7.3, -7.3, -7.4, -7.3], "HSE06-D3(BJ)": [-7.3, -7.3, -7.3, -7.3], "ωB97M-V": [-7.4, -7.4, -7.4, -7.4], "spread": [0.3, 0.3, 0.2, 0.2]}}, "reactions": [{"equation": "MoOCl₃* + H₂ → MoHOCl₂* + HCl", "vibrations": "calculated", "over_its_transition_state_from_the_bound_molecule": {"log10_prefactor_per_second_at_250_C": 9.5, "arrhenius_activation_energy_eV_at_250_C": {"r²SCAN+rVV10": 0.69, "rev-vdW-DF2": 0.69, "optB88-vdW": 0.73, "HSE06-D3(BJ)": 0.65, "ωB97M-V": 0.88}, "log10_rate_constant_per_second": {"r²SCAN+rVV10": [1.2, 2.8, 3.9, 4.6], "rev-vdW-DF2": [1.2, 2.8, 3.9, 4.6], "optB88-vdW": [0.8, 2.5, 3.6, 4.4], "HSE06-D3(BJ)": [1.8, 3.3, 4.3, 5.0], "ωB97M-V": [-1.0, 1.0, 2.4, 3.4], "spread": [2.8, 2.3, 1.9, 1.6]}}, "log10_reverse_rate_constant_per_second": {"r²SCAN+rVV10": [10.9, 10.8, 10.8, 10.8], "rev-vdW-DF2": [10.8, 10.8, 10.8, 10.7], "optB88-vdW": [10.5, 10.5, 10.5, 10.6], "HSE06-D3(BJ)": [9.3, 9.5, 9.7, 9.8], "ωB97M-V": [6.3, 7.2, 7.7, 8.1], "spread": [4.6, 3.6, 3.1, 2.7]}, "desorption_of_its_by_product": {"log10_prefactor_per_second_at_250_C": 14.1, "arrhenius_activation_energy_eV_at_250_C": {"r²SCAN+rVV10": 0.31, "rev-vdW-DF2": 0.23, "optB88-vdW": 0.31, "HSE06-D3(BJ)": 0.32, "ωB97M-V": 0.29}, "log10_rate_constant_per_second": {"r²SCAN+rVV10": [10.5, 11.2, 11.6, 11.9], "rev-vdW-DF2": [11.3, 11.9, 12.2, 12.4], "optB88-vdW": [10.4, 11.1, 11.6, 11.9], "HSE06-D3(BJ)": [10.3, 11.0, 11.5, 11.8], "ωB97M-V": [10.6, 11.3, 11.7, 12.0], "spread": [1.0, 0.9, 0.7, 0.6]}}, "log10_chance_that_a_colliding_molecule_reacts_before_it_leaves": {"r²SCAN+rVV10": [-12.1, -10.0, -8.8, -8.0], "rev-vdW-DF2": [-11.7, -10.0, -8.9, -8.0], "optB88-vdW": [-12.1, -10.2, -9.0, -8.1], "HSE06-D3(BJ)": [-10.8, -9.3, -8.3, -7.5], "ωB97M-V": [-13.6, -11.6, -10.2, -9.2], "spread": [2.8, 2.3, 1.9, 1.7]}, "log10_rate_per_site_per_second_if_it_were_the_only_reaction": {"r²SCAN+rVV10": [-6.8, -4.8, -3.6, -2.8], "rev-vdW-DF2": [-6.5, -4.8, -3.7, -2.9], "optB88-vdW": [-6.8, -5.0, -3.8, -3.0], "HSE06-D3(BJ)": [-5.5, -4.1, -3.1, -2.4], "ωB97M-V": [-8.3, -6.4, -5.0, -4.0], "spread": [2.8, 2.3, 1.9, 1.6]}}, {"equation": "MoOCl₃* + H₂ → MoHCl₃(OH)*", "note": "By r²SCAN+rVV10 at 150 °C its product mostly falls back, so its rate rests on the assumed further step, and would be higher if that is quicker.", "vibrations": "calculated and estimated", "over_its_transition_state_from_the_bound_molecule": {"log10_prefactor_per_second_at_250_C": 10.0, "log10_rate_constant_per_second": {"r²SCAN+rVV10": [-10.2, -6.3, -3.7, -1.8], "rev-vdW-DF2": [-10.1, -6.2, -3.6, -1.8], "optB88-vdW": [-11.0, -7.0, -4.2, -2.3], "HSE06-D3(BJ)": [-11.6, -7.5, -4.7, -2.6], "ωB97M-V": [-12.9, -8.6, -5.6, -3.4], "spread": [2.8, 2.4, 2.0, 1.6]}}, "log10_rate_per_site_per_second_if_it_were_the_only_reaction": {"r²SCAN+rVV10": [-19.2, -17.5, -16.4, -15.6], "rev-vdW-DF2": [-20.0, -18.2, -17.0, -16.1], "optB88-vdW": [-20.2, -18.4, -17.1, -16.2], "HSE06-D3(BJ)": [-18.9, -16.6, -15.6, -14.9], "ωB97M-V": [-20.3, -17.1, -16.1, -15.3], "spread": [1.4, 1.8, 1.5, 1.3]}}]}, "notes_on_the_results": {"doubts": ["This is one patch of 1.5 nm² of one glass, whose sites differ from each other and from other patches'. It has a hollow about 5 Å deep. In r²SCAN+rVV10 its three water molecules gain 1.35, 1.05 and 0.44 eV in turn, so the last is too weakly bound to stay even in moist air, and the second would probably desorb in a hot, dry reactor.", "The fragment is taken as given. By r²SCAN+rVV10 at 250 °C and 10 Pa it forms at 10^4.1 s⁻¹ for each site."]}, "run_times": ["r²SCAN+rVV10 relaxation, with the learned potential PET-MAD choosing the steps, 9 runs (121 to 123 atoms): 60 to 274 s each on 16 vCPUs (AMD EPYC, Intel Xeon).", "r²SCAN+rVV10 single point, with a search for lower electronic states, 15 runs (121 to 123 atoms): 105 to 389 s each on 16 vCPUs (AMD EPYC, Intel Xeon).", "r²SCAN+rVV10 relaxation of a molecule in the DFT code, with the learned potential PET-MAD choosing the steps, 2 runs (2 atoms): 13 to 53 s each on 8 vCPUs (AMD EPYC, Intel Xeon).", "r²SCAN+rVV10 single point of a molecule in the DFT code, with a search for lower electronic states, 2 runs (2 atoms): 18 to 79 s each on 8 vCPUs (AMD EPYC, Intel Xeon).", "search for the step's paths with the learned potential PET-MAD and D3(BJ), 2 runs (123 atoms): 887 to 4,343 s each on 16 vCPUs (AMD EPYC, Intel Xeon).", "first guesses at the step's saddles with the learned potential PET-MAD and D3(BJ), 2 runs (123 atoms): 310 to 535 s each on 16 vCPUs (AMD EPYC, Intel Xeon).", "searches for saddles and their ends with a learned potential, and not DFT, 6 runs (123 atoms): 16 to 174 s each on one shared H100.", "turning groups about their bonds, with no energies, 2 runs: 4 s each on 4 vCPUs (AMD EPYC).", "checks of the proposed structures with the learned potential PET-MAD and D3(BJ), 2 runs (123 atoms): 268 to 385 s each on 8 vCPUs (AMD EPYC).", "r²SCAN+rVV10 search for saddles and their ends in the DFT code, with the learned potential PET-MAD choosing the steps, 2 runs (123 atoms): 613 to 1,529 s each on 32 vCPUs (AMD EPYC).", "anneals by molecular dynamics, and relaxations with a learned potential, and not DFT, 2 runs (121 to 123 atoms): 21 to 28 s each on one shared H100.", "rev-vdW-DF2 single point of a molecule in the DFT code, with a search for lower electronic states, 2 runs (2 atoms): 10 to 34 s each on 8 vCPUs (AMD EPYC, Intel Xeon).", "optB88-vdW single point of a molecule in the DFT code, with a search for lower electronic states, 2 runs (2 atoms): 10 to 35 s each on 8 vCPUs (AMD EPYC, Intel Xeon).", "HSE06-D3(BJ) single point of a molecule in the DFT code, with a search for lower electronic states, 2 runs (2 atoms): 9 to 35 s each on 8 vCPUs (AMD EPYC, Intel Xeon).", "ωB97M-V single point of a molecule in the DFT code, with a search for lower electronic states, 2 runs (2 atoms): 25 to 77 s each on 8 vCPUs (AMD EPYC, Intel Xeon).", "rev-vdW-DF2 single point, with a search for lower electronic states, 2 runs (121 atoms): 56 to 372 s each on 16 vCPUs (AMD EPYC, Intel Xeon).", "optB88-vdW single point, with a search for lower electronic states, 2 runs (121 atoms): 74 to 164 s each on 16 vCPUs (AMD EPYC, Intel Xeon).", "HSE06-D3(BJ) single point, with a search for lower electronic states, 2 runs (121 atoms): 336 to 1,028 s each on 16 vCPUs (AMD EPYC).", "ωB97M-V single point, with a search for lower electronic states, 2 runs (121 atoms): 2,157 to 5,003 s each on 16 vCPUs (Intel Xeon).", "rev-vdW-DF2 single points on 4 structures in the DFT code, with a search for lower electronic states (123 atoms): 344 s on 16 vCPUs (AMD EPYC).", "optB88-vdW single points on 4 structures in the DFT code, with a search for lower electronic states (123 atoms): 260 s on 16 vCPUs (AMD EPYC).", "HSE06-D3(BJ) single points on 4 structures in the DFT code, with a search for lower electronic states (123 atoms): 3,170 s on 16 vCPUs (Intel Xeon).", "ωB97M-V single points on 4 structures in the DFT code, with a search for lower electronic states (123 atoms): 8,663 s on 16 vCPUs (AMD EPYC).", "rev-vdW-DF2 single points on 3 structures in the DFT code, with a search for lower electronic states (123 atoms): 205 s on 16 vCPUs (AMD EPYC).", "optB88-vdW single points on 3 structures in the DFT code, with a search for lower electronic states (123 atoms): 287 s on 16 vCPUs (AMD EPYC).", "HSE06-D3(BJ) single points on 3 structures in the DFT code, with a search for lower electronic states (123 atoms): 1,673 s on 16 vCPUs (AMD EPYC).", "ωB97M-V single points on 3 structures in the DFT code, with a search for lower electronic states (123 atoms): 6,515 s on 16 vCPUs (AMD EPYC).", "r²SCAN+rVV10 force constants by finite differences in the DFT code, 6 runs (121 to 123 atoms): 88 to 1,203 s each on 16 vCPUs (AMD EPYC, Intel Xeon).", "r²SCAN+rVV10 force constants by finite differences in the DFT code, 2 runs (2 atoms): 25 to 41 s each on 8 vCPUs (AMD EPYC)."]}